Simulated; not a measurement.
{"material": "amorphous SiO₂/largely crystalline HfO₂ with an oxide layer of 75% Nb and 25% Al", "family": "dipole layers between amorphous silica and largely crystalline hafnia", "design": {"dopant": "Nb", "codopant": "Al", "share": 25}, "added_cations_1e14_per_cm2": {"Al": 1.81, "Nb": 5.44}, "method": "Learned potentials made this structure. NEP89 quenched the two films, and PET-MAD relaxed them, and then, with every mass set to 25 u, melted the middle of the stack at 5000 K, held it at 3200 K for 4.5 ps, cooled it to 1400 K in 9 ps and then to 100 K, and relaxed it. r²SCAN at 500 eV (PAW, Γ point, dipole correction) then relaxed it for up to 12 steps, towards 0.12 eV/Å. Atoms tagged 0 stayed where the potentials put them, and those tagged 2 moved as one body. The undoped stacks' and crystalline oxides' values were calculated beforehand in the DFT code, with the same PAW files. A threshold shift is the vacuum step of a blank, which is the same stack with a layer of HfO₂, less this stack's.", "check_against_measurements": "This method missed its check: for six elements, differences between mean shifts were 0.32 V off, where 0.25 was allowed and predicting no change gives 0.44. That supports a large change's direction, and not its size. The other quantities are unchecked. Measured with Al alone, in other stacks: +40 mV for each 10¹⁴/cm² (Suarez-Segovia et al., IEEE Electron Device Letters), and +0.12 V for 0.56 nm of its oxide (Zheng et al., IEEE Transactions on Electron Devices, 2022). No measured shift was compared for Nb.", "limits": "There is no silicon channel, gate metal or fixed charge, and the layer was put at the interface by hand. The potentials have no explicit long-range electrostatics. PET-MAD's energies favour large dipoles more than r²SCAN's do, so it probably exaggerates differences between layers. The slab's free faces can set its gap. The melt's height is fixed by an assumed volume for each oxide, which the added thickness mostly repeats.", "note": "This is one small glass. Its step scatters from glass to glass by 0.6 to 1.2 V, depending on the layer, so only the mean of many is a prediction. A state's shares are as the DFT code divides it among the atoms, and another division would give other shares.", "zero_of_the_shifts": "The blank only adds HfO₂ to HfO₂, which should shift nothing, yet its vacuum step lies 0.26 ± 0.05 V from that of the stack with no layer, for an unknown cause. So the zero of these shifts is unsure by about that much, and those from the blank were mostly more negative than the measured ones. This layer's mean shift is negative from the blank and positive from the stack with no layer, so the calculation doesn't show which way it moves a threshold.", "threshold_shift_of_all_cells_V": {"mean": -0.023, "standard_error": 0.067, "cells": 127, "mean_from_the_stack_with_no_layer": 0.238}, "r2SCAN": {"vacuum_step_hafnia_less_silica_eV": -3.281, "slab_gap_eV": 2.011, "highest_filled_state_shares": {"Si": 0.03, "O": 0.96, "Hf": 0.0, "Nb": 0.0, "Al": 0.0}, "lowest_empty_state_shares": {"Si": 0.0, "O": 0.31, "Hf": 0.06, "Nb": 0.63, "Al": 0.0}, "threshold_shift_V": 2.43, "largest_force_left_eV_per_angstrom": 0.1, "dopants": {"Al": {"effective_coordination_number": 3.82, "oxygen_bond_angstrom": 1.743, "share_of_its_oxygens_on_Si": 0.5, "share_of_its_oxygens_on_Hf": 0.25}, "Nb": {"effective_coordination_number": 4.59, "oxygen_bond_angstrom": 1.92, "share_of_its_oxygens_on_Si": 0.08, "share_of_its_oxygens_on_Hf": 0.73}}, "Si_O_Si_bridges": 45, "oxygens_on_one_Si": 6, "O_O_bonds": 0}, "structure_from_the_learned_potentials": {"cell_angstrom": [10.5, 10.5, 30.0], "elements": "Si O Si O O O O O O Si O O O O Si Si O Si O Si O O O O Si O Si Si O O Si O O Si Si Si O O O Si O Si O O O Si Si Si Si O O O O O O O O O O O Si Si O O Si O O Si O O O O O O O Hf Hf O O Hf O O O Hf O O Hf O Hf O O Hf O Hf O O Hf Hf O O Hf O O Hf O O O O Hf Hf Hf O O O O O Hf O Hf O O O O O O O O Hf Hf O O O Hf Hf Hf O O O O O O Hf Hf O O O O Nb O Nb O O O Nb O O Nb O O O Nb O Al Nb O O Al O O O", "tags": "00010100001101010001111001111001111101100101001000011001000111011110001111212111112121212121211111221211212122221112212222211211122122121222122211111111111111111111111111", "positions_angstrom": [[9.522, 5.212, 6.67], [1.116, 10.161, 7.88], [8.882, 2.516, 6.663], [1.5, 10.242, 11.973], [2.77, 6.05, 5.837], [8.758, 3.109, 13.649], [8.828, 3.955, 5.886], [6.67, 3.954, 9.236], [2.35, 8.626, 5.955], [1.227, 9.735, 6.29], [0.319, 8.007, 12.793], [9.177, 5.588, 12.777], [7.623, 1.512, 6.396], [4.484, 8.34, 10.269], [9.323, 7.994, 6.609], [3.413, 4.463, 9.414], [2.025, 3.406, 5.575], [4.542, 7.228, 9.12], [2.175, 1.933, 7.625], [2.765, 0.643, 11.512], [8.439, 1.174, 10.768], [0.155, 1.197, 9.427], [2.632, 2.159, 12.038], [5.944, 7.46, 8.301], [6.15, 8.318, 6.921], [4.1, 10.332, 11.964], [8.711, 5.958, 11.274], [10.299, 8.046, 9.671], [2.787, 0.699, 9.874], [8.635, 5.38, 8.037], [1.447, 2.0, 6.168], [6.939, 9.636, 11.312], [6.016, 1.871, 11.034], [7.013, 8.246, 12.206], [9.835, 4.198, 13.312], [1.963, 3.636, 11.913], [1.71, 0.561, 5.447], [4.266, 3.144, 9.678], [5.472, 8.096, 12.711], [3.375, 7.465, 6.405], [9.518, 6.581, 5.827], [7.079, 0.747, 11.583], [7.717, 8.217, 6.502], [4.312, 5.764, 9.747], [3.365, 7.484, 8.031], [2.111, 4.739, 6.551], [1.448, 8.601, 11.861], [8.258, 4.146, 9.012], [6.875, 0.624, 7.562], [3.033, 4.495, 7.846], [9.944, 7.774, 8.115], [7.007, 0.993, 13.142], [0.387, 3.588, 12.227], [5.924, 9.937, 7.014], [8.842, 2.826, 8.26], [9.552, 9.383, 10.156], [4.935, 7.755, 5.95], [0.576, 4.932, 7.049], [10.242, 9.147, 5.921], [1.31, 8.226, 10.253], [9.222, 0.365, 9.613], [5.779, 2.654, 9.655], [5.98, 1.523, 8.554], [9.814, 6.74, 10.438], [4.267, 8.697, 11.839], [8.684, 4.507, 10.521], [7.384, 6.904, 11.306], [1.67, 0.915, 8.778], [10.326, 1.927, 6.291], [8.086, 10.448, 8.407], [2.169, 4.309, 10.443], [2.887, 8.025, 12.334], [6.465, 6.393, 18.886], [10.074, 9.675, 19.238], [1.394, 4.689, 24.548], [1.441, 10.495, 19.069], [8.399, 6.134, 23.018], [10.216, 4.496, 19.097], [0.079, 1.981, 15.929], [10.011, 7.989, 20.456], [8.447, 3.781, 20.639], [3.168, 1.424, 18.732], [6.642, 2.299, 22.542], [10.276, 2.805, 20.507], [1.387, 2.246, 24.486], [8.37, 6.433, 20.874], [3.142, 3.542, 24.124], [1.342, 6.474, 20.742], [6.644, 3.548, 24.129], [3.47, 6.401, 18.963], [4.897, 9.94, 24.545], [3.105, 2.576, 20.492], [10.14, 7.541, 22.527], [3.072, 7.884, 20.39], [8.458, 1.232, 20.77], [8.695, 1.715, 17.861], [8.154, 10.452, 19.053], [4.853, 10.439, 19.249], [6.647, 10.268, 22.732], [8.399, 9.946, 24.543], [6.787, 2.592, 20.494], [3.147, 5.012, 22.733], [8.583, 4.196, 17.154], [6.591, 7.838, 20.404], [10.143, 10.268, 22.721], [6.716, 3.942, 18.906], [3.141, 2.291, 22.537], [4.989, 4.182, 17.295], [4.897, 0.883, 23.023], [10.146, 8.795, 24.111], [1.394, 0.88, 23.01], [10.135, 2.295, 22.531], [5.049, 1.563, 16.951], [0.19, 4.635, 14.656], [8.23, 9.011, 20.688], [8.395, 2.253, 24.494], [4.897, 6.131, 23.021], [6.476, 9.274, 18.84], [3.148, 8.794, 24.115], [6.657, 7.547, 22.536], [3.15, 7.54, 22.532], [3.148, 10.264, 22.724], [4.891, 4.692, 24.553], [8.657, 9.564, 17.144], [1.459, 1.196, 20.861], [1.396, 7.498, 24.48], [4.782, 1.153, 20.886], [8.311, 5.294, 19.119], [6.858, 2.778, 16.976], [8.406, 7.503, 24.493], [6.646, 5.019, 22.739], [3.222, 3.953, 18.901], [8.394, 0.887, 23.016], [1.396, 6.126, 23.014], [1.629, 5.32, 19.002], [4.889, 2.249, 24.498], [1.51, 3.825, 20.715], [4.902, 7.499, 24.491], [8.396, 4.697, 24.55], [10.145, 5.013, 22.729], [4.982, 6.341, 20.906], [6.652, 8.796, 24.121], [10.142, 3.543, 24.12], [1.397, 9.94, 24.535], [10.007, 7.577, 15.578], [4.945, 3.734, 20.635], [0.472, 1.998, 18.738], [3.731, 2.805, 17.188], [6.444, 3.36, 15.204], [4.971, 5.15, 19.289], [1.325, 4.202, 17.147], [3.158, 9.364, 18.841], [8.012, 8.287, 13.435], [9.367, 0.439, 15.986], [2.626, 4.558, 13.092], [6.486, 1.304, 18.978], [10.322, 8.191, 17.246], [9.787, 10.039, 14.508], [3.004, 2.973, 15.516], [2.721, 6.087, 15.591], [2.09, 4.649, 14.92], [9.177, 7.197, 18.643], [9.629, 8.326, 13.967], [10.205, 3.166, 17.303], [7.755, 1.313, 15.623], [1.408, 8.999, 20.599], [7.346, 2.31, 14.152], [0.766, 9.882, 17.091], [4.839, 8.934, 20.693], [1.108, 7.103, 18.074]]}, "structure_after_r2SCAN": {"cell_angstrom": [10.5, 10.5, 30.0], "elements": "Si O Si O O O O O O Si O O O O Si Si O Si O Si O O O O Si O Si Si O O Si O O Si Si Si O O O Si O Si O O O Si Si Si Si O O O O O O O O O O O Si Si O O Si O O Si O O O O O O O Hf Hf O O Hf O O O Hf O O Hf O Hf O O Hf O Hf O O Hf Hf O O Hf O O Hf O O O O Hf Hf Hf O O O O O Hf O Hf O O O O O O O O Hf Hf O O O Hf Hf Hf O O O O O O Hf Hf O O O O Nb O Nb O O O Nb O O Nb O O O Nb O Al Nb O O Al O O O", "tags": "00010100001101010001111001111001111101100101001000011001000111011110001111212111112121212121211111221211212122221112212222211211122122121222122211111111111111111111111111", "positions_angstrom": [[9.522, 5.212, 6.67], [1.116, 10.161, 7.88], [8.882, 2.516, 6.663], [1.551, 10.264, 12.012], [2.77, 6.05, 5.837], [9.046, 3.16, 13.916], [8.828, 3.955, 5.886], [6.67, 3.954, 9.236], [2.35, 8.626, 5.955], [1.227, 9.735, 6.29], [0.35, 8.078, 12.873], [9.284, 5.573, 12.814], [7.623, 1.512, 6.396], [4.526, 8.315, 10.299], [9.323, 7.994, 6.609], [3.444, 4.46, 9.4], [2.025, 3.406, 5.575], [4.542, 7.228, 9.12], [2.175, 1.933, 7.625], [2.817, 0.638, 11.504], [8.477, 1.197, 10.769], [0.161, 1.193, 9.432], [2.726, 2.152, 12.044], [5.944, 7.46, 8.301], [6.15, 8.318, 6.921], [4.146, 10.317, 11.957], [8.777, 5.962, 11.317], [10.306, 8.054, 9.672], [2.793, 0.687, 9.873], [8.635, 5.38, 8.037], [1.447, 2.0, 6.168], [7.017, 9.702, 11.499], [6.05, 1.88, 11.055], [7.082, 8.287, 12.343], [10.04, 4.27, 13.413], [2.1, 3.643, 11.927], [1.71, 0.561, 5.447], [4.28, 3.133, 9.687], [5.515, 8.11, 12.768], [3.375, 7.465, 6.405], [9.518, 6.581, 5.827], [7.152, 0.826, 11.65], [7.717, 8.217, 6.502], [4.345, 5.757, 9.737], [3.365, 7.484, 8.031], [2.111, 4.739, 6.551], [1.472, 8.627, 11.892], [8.258, 4.146, 9.012], [6.875, 0.624, 7.562], [3.033, 4.495, 7.846], [9.944, 7.774, 8.115], [7.169, 1.188, 13.197], [0.541, 3.626, 12.312], [5.924, 9.937, 7.014], [8.842, 2.826, 8.26], [9.541, 9.38, 10.164], [4.935, 7.755, 5.95], [0.576, 4.932, 7.049], [10.242, 9.147, 5.921], [1.308, 8.26, 10.29], [9.225, 0.363, 9.604], [5.794, 2.646, 9.662], [5.98, 1.523, 8.554], [9.865, 6.737, 10.458], [4.312, 8.682, 11.86], [8.673, 4.532, 10.534], [7.491, 6.958, 11.45], [1.67, 0.915, 8.778], [10.326, 1.927, 6.291], [8.086, 10.448, 8.407], [2.22, 4.327, 10.463], [2.915, 8.032, 12.354], [6.722, 6.472, 19.118], [10.328, 9.767, 19.433], [1.64, 4.818, 24.756], [1.692, 10.58, 19.252], [8.645, 6.263, 23.226], [10.465, 4.567, 19.303], [0.31, 2.068, 16.115], [10.266, 8.093, 20.654], [8.684, 3.896, 20.844], [3.421, 1.518, 18.926], [6.888, 2.427, 22.75], [10.518, 2.901, 20.706], [1.633, 2.374, 24.694], [8.623, 6.547, 21.079], [3.388, 3.67, 24.333], [1.567, 6.592, 20.919], [6.89, 3.677, 24.337], [3.709, 6.489, 19.172], [5.143, 10.068, 24.753], [3.328, 2.67, 20.69], [10.387, 7.67, 22.736], [3.332, 7.983, 20.587], [8.735, 1.352, 20.972], [8.929, 1.808, 18.025], [8.402, 10.528, 19.239], [5.103, 10.536, 19.467], [6.893, 10.397, 22.94], [8.646, 10.075, 24.751], [7.044, 2.689, 20.689], [3.393, 5.141, 22.941], [8.854, 4.309, 17.349], [6.837, 7.937, 20.606], [10.389, 10.396, 22.929], [6.958, 4.016, 19.086], [3.388, 2.42, 22.745], [5.192, 4.39, 17.496], [5.143, 1.011, 23.231], [10.393, 8.924, 24.319], [1.64, 1.008, 23.218], [10.382, 2.424, 22.739], [5.332, 1.754, 17.195], [0.459, 4.771, 14.698], [8.473, 9.121, 20.882], [8.641, 2.382, 24.702], [5.143, 6.259, 23.23], [6.717, 9.347, 19.043], [3.394, 8.922, 24.323], [6.903, 7.675, 22.744], [3.396, 7.668, 22.74], [3.395, 10.393, 22.932], [5.137, 4.82, 24.761], [8.907, 9.671, 17.341], [1.702, 1.297, 21.065], [1.642, 7.627, 24.689], [5.016, 1.274, 21.101], [8.568, 5.383, 19.318], [7.122, 2.915, 17.112], [8.652, 7.631, 24.701], [6.892, 5.148, 22.947], [3.443, 4.043, 19.108], [8.641, 1.015, 23.224], [1.642, 6.254, 23.222], [1.857, 5.431, 19.166], [5.136, 2.377, 24.707], [1.751, 3.922, 20.938], [5.148, 7.628, 24.699], [8.642, 4.825, 24.758], [10.392, 5.142, 22.937], [5.214, 6.466, 21.112], [6.898, 8.925, 24.329], [10.388, 3.671, 24.329], [1.644, 10.068, 24.744], [10.155, 7.704, 15.735], [5.192, 3.854, 20.824], [0.719, 2.085, 18.933], [3.973, 2.961, 17.377], [6.695, 3.489, 15.363], [5.218, 5.234, 19.472], [1.566, 4.299, 17.329], [3.414, 9.449, 19.054], [8.069, 8.342, 13.602], [9.565, 0.556, 16.148], [2.848, 4.534, 13.094], [6.751, 1.356, 19.238], [10.565, 8.286, 17.396], [9.907, 10.117, 14.68], [3.262, 3.068, 15.698], [3.003, 6.119, 15.561], [2.356, 4.679, 14.917], [9.459, 7.278, 18.843], [9.707, 8.41, 14.088], [10.468, 3.26, 17.495], [7.938, 1.397, 15.77], [1.662, 9.102, 20.797], [7.564, 2.418, 14.278], [1.025, 9.96, 17.273], [5.09, 9.052, 20.915], [1.368, 7.174, 18.184]]}, "run_times": ["melt and quench of 2 cells with the learned potential PET-MAD, 64 runs (170 atoms): 2,141 to 6,332 s each on 4 vCPUs (AMD EPYC, Intel Xeon).", "r²SCAN relaxation, 128 runs (170 atoms): 119 to 1,205 s each on 16 vCPUs (AMD EPYC, Intel Xeon).", "HSE06 single point, 4 runs (170 atoms): 407 to 812 s each on 16 vCPUs (AMD EPYC)."]}